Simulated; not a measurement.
{"formula": "La4Ag2InAl", "space_group": "R-3m", "property": "plasma frequency and Fermi velocity", "method": {"name": "r²SCAN", "program": "The DFT code and BoltzTraP2 26.3.1", "known_error": "In our tests on 28 metals, its plasma frequencies missed the measured ones by 13% in the median and were mostly too high, most of all in the magnets Fe and FeSn, at 1.7 and 2.6 times the measured."}, "notes": ["BoltzTraP2 interpolated the bands from 663 irreducible k-points. The sums over the Fermi surface are at 300 K, without spin–orbit coupling. The plasma frequency is Drude's, unscreened. All electrons are taken to have one mean free path λ, which isn't calculated. Correlations that make electrons heavier are left out.", "These are the figures of the magnetic order that is given, and can change much with that order."], "caution": "The crystal's structure or ground state is in some doubt; see the notes after the results.", "values": {"plasma_frequency_eV": 2.43, "rms_fermi_velocity_1e5_m_per_s": 2.9, "resistivity_times_mean_free_path_1e-16_ohm_m2": 29.3, "lowest_plasma_frequency_eV": 2.35, "highest_plasma_frequency_eV": 2.46, "resistivity_times_mean_free_path_along_best_axis_1e-16_ohm_m2": 27.9, "resistivity_times_mean_free_path_along_worst_axis_1e-16_ohm_m2": 32.7, "spin_polarisation_of_current_percent": -23}, "structure": {"cell": {"a": 5.476, "c": 26.84}, "sites": [["La", "6c", 0, 0, 0.1282], ["La", "6c", 0, 0, 0.3781], ["Ag", "6c", 0, 0, 0.2525], ["In", "3a", 0, 0, 0], ["Al", "3b", 0, 0, 0.5]], "relaxed_in": "r²SCAN", "starting_structure": "a calculated one from the Alexandria database"}, "ground_state": {"method": "r²SCAN", "program": "dft", "energy_above_hull_meV_per_atom": 38, "magnetic_order": "ferromagnetic", "kind_of_order_is_decided_in_this_method": false}, "notes_on_the_results": {"notes": ["The plasma frequency is 2.46 eV in the ab plane and 2.35 along c, with a root mean square of 2.43.", "The resistivity times λ is 27.9 × 10⁻¹⁶ Ω m² in the ab plane and 32.7 along c, with a harmonic mean of 29.3.", "The mean plasma frequency is 1.50 eV for the majority spin and 1.90 eV for the minority spin, which add in squares. In these sums the two spins have 0.51 and 0.27 states per eV and atom, with root-mean-square velocities of 2.21 and 3.89 × 10⁵ m/s. With one relaxation time, the current's spin polarisation is 23%, in favour of the minority spin.", "The remaining notes are on the crystal's structure and ground state.", "The magnetic order is undecided, since the lowest states are too close to rank with confidence. DFT often gives a metal weak moments that the real one lacks, so this one's may not be real."]}, "run_times": {"this_property": ["r²SCAN single point with band energies, 7 runs (8 atoms, 500 k-points, spin-polarised): from 18 s (bands at 48 k-points) to 51 s (bands at 663 k-points) on 16 vCPUs (AMD EPYC), summing to 3.8 min.", "BoltzTraP2, band interpolation and Boltzmann transport, 4 runs (8 atoms, 12 bands): from 4 s (98 irreducible k-points) to 7 s (663 irreducible k-points) on 4 vCPUs (AMD EPYC), summing to 21 s.", "Together these used 62 vCPU-minutes."]}}